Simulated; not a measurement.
{"formula": "ZnS", "space_group": "F-43m", "property": "point defect", "of": {"defect": "P on S's site"}, "method": {"name": "HSE06 supercell at one k-point, with the atoms relaxed from where r²SCAN left them after a search in PBEsol, and corrected for its size, with r²SCAN's changes of energy in a larger supercell of 128 atoms", "program": "VASP 6.6.1, with our DFT code for the band gap and the permittivities, and pydefect 0.10.1 for the correction", "known_error": "Only two deep acceptors' levels were checked, which were 0.06 and 0.13 eV deeper than measured; it binds localised holes less deeply than our study in r²SCAN, by up to 2 eV in the widest gaps; those tests had no larger supercell and no relaxation in the hybrid."}, "notes": ["Only the nearest neighbours are listed, so longer bonds may be left out.", "The remaining notes are on the crystal's structure and ground state.", "The gap in r²SCAN is typically 20 to 30% too narrow, by our tests."], "caution": "Some of these results are doubtful; see the notes after them.", "structure": {"cell": {"a": 5.39}, "sites": [["Zn", "4a", 0, 0, 0], ["S", "4c", 0.25, 0.25, 0.25]], "relaxed_in": "r²SCAN", "starting_structure": "a measured one from the Crystallography Open Database"}, "values": {"host_band_gap_eV": 3.37, "stable_charges": [1, 0, -1], "transition_levels": [{"charges": "+1/0", "above_valence_band_eV": 0.52, "below_conduction_band_eV": 2.85}, {"charges": "0/-1", "above_valence_band_eV": 0.9, "below_conduction_band_eV": 2.47}], "capture_of_a_carrier": {"charge_before": 0, "captures": "electron", "zero_phonon_line_eV": 2.47, "relaxation_energy_eV": 0.47, "mean_phonon_energy_meV": 32, "huang_rhys_factor": 14.7, "classical_barrier_to_nonradiative_capture_eV": 2.16, "emission_peak_if_radiative_eV": 2.01, "emission_width_at_300_K_eV": 0.39}}, "measured": ["Measured on ZnS (phase not stated): defect level above the valence band 550 meV, or 0.55 eV (for P, acceptor).", "Measured on ZnS (phase not stated): defect level above the valence band 550 meV (for P, acceptor)."], "ground_state": {"method": "r²SCAN", "program": "our DFT code", "energy_above_hull_meV_per_atom": 0, "magnetic_order": "none"}, "notes_on_the_results": {"notes": ["Charges from +3 to −1 were calculated, in a supercell of 54 atoms whose images lie 11.4 Å apart. There, at one mean-value k-point, away from Γ, VASP relaxed 16 defect structures with PBEsol, and then, with r²SCAN, the best at each charge that the defect held. A relaxation stops, often at its first step in the second functional, once it is predicted to gain under 4 meV more in the first or 8 meV in the second, and that gain is counted. One that runs out of steps may have up to 50 meV left. The size correction (after Kumagai and Oba) uses a static permittivity of 8.5.", "VASP then relaxed the perfect cell and six of the defect's structures in HSE06, on the same lattice. The perfect cell's atoms hardly moved. The valence-band top is the perfect cell's highest level, moved by r²SCAN's step from its k-point to the true top, and the gap of 3.4 eV is HSE06's by our DFT code.", "With r²SCAN, VASP also relaxed the states that are stable or nearly so in a larger supercell, of 128 atoms whose images lie 15.2 Å apart, and corrected them likewise. That changed their energies by −0.06 eV at +2, −0.15 eV at +1, +0.10 eV at 0 and −0.01 eV at −1. HSE06 wasn't run in that cell, and its energies at those charges are given the same changes. A still larger cell might move a level by up to as much again, either way.", "As the Fermi level rises through the gap, the defect's charge goes from +1 to 0, then −1. (+1/0) lies 0.52 eV above the valence-band top and 2.85 eV below the conduction-band bottom. (0/−1) lies 0.90 eV above the valence-band top and 2.47 eV below the conduction-band bottom.", "Counting from the valence-band top, the study from r²SCAN's energies, in the same gap, has (+2/+1) at 0.08 eV; (+1/0) unsettled at 0.19 eV; (0/−1) at 1.01 eV. That study's energy at a charge of 0 isn't plain r²SCAN's, whose self-interaction tends to spread a carrier. The trapped hole's energy is taken from its orbital, as calculated in the same structure without that carrier.", "At a charge of −1, it has 4 Zn at 2.26 Å, where S had 4 Zn at 2.33 Å. At a charge of 0, with one unpaired electron and 43% of the atoms' spin on one P, it has 4 Zn at 2.30 to 2.40 Å, where S had 4 Zn at 2.33 Å. At a charge of +1, it has 1 S at 2.20 Å and 3 Zn at 2.33 Å, where S had 4 Zn at 2.33 Å, and lies 0.7 Å off the site, and one S atom has moved 1.0 Å towards the defect's site.", "The defect's own relaxation in HSE06 gained 0.09 eV at +3, 0.03 eV at +2, 0.01 eV at +1, 0.04 eV at 0 and 0.00 eV at −1. With self-interaction taken out, the study in r²SCAN traps a hole 1.01 eV from the valence-band top, at a charge of 0. Methods can differ by half an eV or more on such a carrier, even on one structure.", "At a charge of 0 the defect can capture an electron from the conduction-band bottom, which frees 2.47 eV. The atoms then move, by 2.2 amu^½ Å in mass-weighted distance, and give 0.47 eV to phonons, so the emission peaks at 2.01 eV. Of that relaxation, 0.14 eV is the correction for the cell's size, mostly for the ions' polarisation beyond it. The motion and its forces are only those within the cell. By the forces that set off that motion, the phonons' mean energy is 32 meV, and so the Huang–Rhys factor is 15. That makes the band 0.29 eV wide at half its height in the cold, and 0.39 eV at 300 K. The two states' parabolas cross 2.2 eV up, which is the classical barrier to capture without light. Any error in HSE06's gap passes into these energies. Stiff modes rule the phonons' mean energy, so the Huang–Rhys factor is a lower bound. In our one test, HSE06 put the emission of C in GaN 0.6 eV too low.", "HSE06 often makes so wide a gap too narrow, by a few tenths of an eV or, in the widest, by over 2 eV, so levels may lie further from one edge or both than is given, and one just inside the true gap may be missed."]}, "run_times": {"this_property": ["Our DFT code, r²SCAN single point (2 atoms, 6×6×6 k-mesh): 4 s on 4 vCPUs (AMD EPYC).", "Our DFT code, HSE06 single point (2 atoms, 6×6×6 k-mesh): 4 s on 16 vCPUs (AMD EPYC).", "Our DFT code, r²SCAN single point with band energies (2 atoms, 432 k-points, bands at 4 k-points): 3 s on 4 vCPUs (AMD EPYC).", "Our DFT code, r²SCAN DFPT Γ-point phonons, permittivity and Born charges with their ground state (2 atoms, 7×7×7 k-mesh, 7×7×7 k-mesh for the density and further k-points of its own for the field's response): 7 s on 4 vCPUs (AMD EPYC).", "pydefect, finite-size charge corrections, 32 runs: 1 to 3 s each on 4 vCPUs, summing to 65 s.", "Its runs, timed or not, include those on the perfect crystal, and the semilocal search for the defect's structures."]}}